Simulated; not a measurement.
{"formula": "TiNbAl", "space_group": "Pnma", "property": "Bader charges", "method": {"name": "r²SCAN, with Bader's analysis of the density", "program": "our DFT code", "known_error": "In our tests on over 100 crystals, our DFT code's and VASP's mean charges of an element differed by 0.01 e in the median, and by about 0.3 e at most, in perchlorates, where our DFT code's match a calculation with all the electrons."}, "notes": ["A Bader charge is not an oxidation state: in a salt it's usually smaller, and in an alloy it also counts how the atoms share the space.", "Our own script averages the atoms' charges, and gives any maximum of the density on a bond between two like atoms of a non-metal or metalloid to those atoms.", "Electrons between the atoms, as in an electride, count as an atom's unless the density has a maximum there."], "caution": "The crystal's structure or ground state is in some doubt; see the notes after the results.", "values": {"mean_charges_e": {"Ti": 0.97, "Nb": -0.43, "Al": -0.53}, "mean_basin_volumes_Å3": {"Ti": 12.3, "Nb": 20.9, "Al": 17.5}}, "structure": {"cell": {"a": 5.362, "b": 4.483, "c": 8.44}, "sites": [["Ti", "4c", 0.1145, 0.25, 0.188], ["Nb", "4c", 0.1513, 0.25, 0.5258], ["Al", "4c", 0.1762, 0.25, 0.8517]], "relaxed_in": "r²SCAN", "starting_structure": "a calculated one from the Open Quantum Materials Database"}, "ground_state": {"method": "r²SCAN", "program": "our DFT code", "energy_above_hull_meV_per_atom": 64, "magnetic_order": "none"}, "notes_on_the_results": {"notes": ["The remaining notes are on the crystal's structure and ground state.", "The crystal lies 64 meV per atom above another structure of this formula, one built by analogy with a form of TiNbGa, in space group P6_3/mmc."]}, "run_times": {"this_property": ["Our DFT code, r²SCAN single point with Bader charges (12 atoms, 450 k-points): 18 s on 16 vCPUs (AMD EPYC)."]}}